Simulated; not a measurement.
{"formula": "Sc2Mo3O12", "space_group": "Pbcn", "property": "electronic permittivity and Born charges", "method": {"name": "HSE06 perturbation theory, with the ions held, on the structure from r²SCAN", "program": "dft", "known_error": "In our tests of HSE06 on 19 crystals without moments, the electronic permittivity was typically 2% from the measured one, and at worst 35% too low."}, "notes": ["The indices and the reflectance, at normal incidence, hold well below the gap and above the vibrations, and the polarisability is by Clausius and Mossotti's relation. A single permittivity is a mean over directions, and the single index and the reflectance follow from the mean electronic permittivity. The principal indices are listed lowest first, and the birefringence is their spread.", "Tensors have x along a and y in the plane of a and b, and a Born tensor is that of the atom at its site's listed position, with a row for each direction of the field. An element's sites are numbered in the structure's order.", "The structure's stability wasn't tested in HSE06.", "The remaining notes are on the crystal's structure and ground state.", "In a wide-gap oxide of Ti, V, Nb, Ta, Mo or W, the gap in r²SCAN is typically 0 to 15% below the measured edge of absorption, by our tests."], "values": {"electronic_permittivity": 3.0, "refractive_index": 1.73, "principal_refractive_indices": [1.714, 1.735, 1.744], "birefringence": 0.03, "reflectance_below_the_gap": 0.072, "electronic_polarisability_Å3_per_formula_unit": 29.5, "electronic_permittivity_tensor": [[2.94, 0, 0], [0, 3.04, 0], [0, 0, 3.01]], "born_charges_e": [{"site": "Sc", "mean": 5.23, "tensor": [[5.09, 0.07, -0.59], [-0.1, 5.34, -0.19], [-0.24, 0.67, 5.26]]}, {"site": "Mo1", "mean": 4.27, "tensor": [[3.56, 0, 0.26], [0, 4.66, 0], [0.09, 0, 4.59]]}, {"site": "Mo2", "mean": 4.37, "tensor": [[4.54, -0.22, 0.73], [0.01, 4.32, 0.32], [0.09, 0.5, 4.25]]}, {"site": "O1", "mean": -1.85, "tensor": [[-3.39, -1.14, 0.64], [-1.2, -1.27, 0.23], [0.53, 0.24, -0.87]]}, {"site": "O2", "mean": -2.02, "tensor": [[-1.3, -0.78, -0.93], [-0.98, -2.03, -1.63], [-1.19, -1.65, -2.72]]}, {"site": "O3", "mean": -1.84, "tensor": [[-1.56, -0.99, 0.76], [-1.17, -2.3, 1.18], [0.88, 1.13, -1.67]]}, {"site": "O4", "mean": -2.0, "tensor": [[-0.77, -0.39, 0.21], [-0.23, -4.08, 1.17], [0.11, 1.13, -1.16]]}, {"site": "O5", "mean": -1.91, "tensor": [[-0.84, -0.17, -0.14], [-0.06, -1.07, -0.94], [0.05, -1.04, -3.83]]}, {"site": "O6", "mean": -2.11, "tensor": [[-3.55, 1.33, -1.61], [1.1, -1.24, 0.59], [-1.38, 0.71, -1.55]]}]}, "structure": {"cell": {"a": 13.296, "b": 9.591, "c": 9.686}, "sites": [["Sc", "8d", 0.119, 0.2492, 0.0349], ["Mo", "4c", 0, 0.9753, 0.25], ["Mo", "8d", 0.1447, 0.3968, 0.3804], ["O", "8d", 0.0275, 0.3231, 0.4225], ["O", "8d", 0.0592, 0.13, 0.8749], ["O", "8d", 0.0909, 0.0824, 0.1706], ["O", "8d", 0.1402, 0.4216, 0.9074], ["O", "8d", 0.1709, 0.3638, 0.2049], ["O", "8d", 0.2386, 0.3226, 0.4859]], "relaxed_in": "r²SCAN", "starting_structure": "a calculated one from the Materials Project"}, "ground_state": {"method": "r²SCAN", "program": "dft", "energy_above_hull_meV_per_atom": 0, "magnetic_order": "none"}, "run_times": {"this_property": ["HSE06 single point (68 atoms, 4 k-points): 1.8 min on 16 vCPUs (AMD EPYC).", "HSE06 DFPT permittivity and Born charges with their ground state (68 atoms, 4 k-points): 39 min on 32 vCPUs (AMD EPYC).", "Together these used 21 vCPU-hours."]}}